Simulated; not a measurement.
{"what": "the Si 2p and O 1s XPS lines at a defect", "defect": "a vacancy of O", "place": "1.7 Å into the amorphous SiO₂ from interface 2, the C face, (000-1), of 4H-SiC under SiO₂", "stack": "SiO₂ on the polar faces of 4H-SiC (model 3)", "model": "The clean cell has 280 atoms and is 11.1 × 11.1 Å in the plane. It repeats 15 Å of 4H-SiC and 12 Å of amorphous SiO₂, with no vacuum. In the plane the 4H-SiC has r²SCAN's lattice constant (a = 3.078 Å). The film is one small, fully bonded network of about 2.2 g/cm³, which stands in for the glass. Interface 1 has 11 Si–O bonds to the film, with one C adatom on a hollow between three Si (the H3 site). Interface 2 has six C–Si and three C–O bonds to the film. The cell is one of 48 networks that were annealed by switching bonds under a model of springs, with eight H atoms on chosen sorts of site. The learned potential PET-MAD relaxed the lowest, and r²SCAN chose among eight for a low energy, a clean gap, a small field in the channel and a usual density. The cell was aged until 47 anneals and pushes with PET-MAD proposed nothing that r²SCAN put 0.01 eV lower. r²SCAN then relaxed its atoms and its period. A real interface has many local structures, and this is only one.", "method": "XPS binding energies by ΔSCF in VASP 6.6.1, with plane waves to 420 eV and PAW potentials, in the screened hybrid HSE06, the meta-GGA r²SCAN and the GGA PBEsol, each self-consistent. A binding energy is the total energy with one core electron taken from one atom, less the ground state's, with the atoms held. The valence electrons relax about the hole. The hole is spherical and has no spin, and the other core electrons are frozen, so there are no multiplets, spin–orbit splittings, satellites or widths. The structures were relaxed beforehand in our DFT code's HSE06. The runs have the one k-point (¼, ¼, ¼). The electron leaves the cell, and the hole's periodic images are removed by this study's own solution of Komsa and Pasquarello's model, with the layers' calculated optical permittivities. That leaves a lone hole at its nearest interface, with the thick layer on each side going on for ever, and with any layer of under 8.5 Å between them as it is. No layer has free carriers. The defect has the lowest form that a search found near its site, from starts that were built by rule or proposed by learned potentials. It's named as it was built, and its bonds show what it became. Only a few of the added and near atoms have a hole. Most near ones were picked for a bond to an added atom or for the largest change of their potential in our DFT code, so they aren't typical. Each charge has the spin that a search for lower electronic states found in our DFT code, and keeps it with the hole. Of the charges that stayed at the defect, those given are up to three that HSE06 has lowest as the Fermi level crosses the gap of 4H-SiC, with the one at its top, and the neutral one of a bare O vacancy. None under −4 was tried, and those over +4 only for some impurities and added protons. The defect's own images are removed by that model too, with static permittivities, and its cell is lined up with the clean stack at the far atoms. The PAW files are C, H, O and Si_GW. VASP's warning from BRMIX comes once, as a charged cell's run starts from neutral atoms' densities, and is harmless there. Where mixing didn't settle, a run went on by direct minimisation, and any error from FEXCP is that first try's.", "known_errors": "Against measurements, this study's HSE06 values (r²SCAN's at metals) were off on average by 0.32 eV (28.4%) in 55 shifts of atoms at interfaces or defects (with the right sign in 50 of the 51 of 0.3 eV or more), 0.33 eV (12.1%) in 16 shifts between layers (with the right sign in 16 of the 16 of 0.3 eV or more) and 0.42 eV (42% of a typical shift of 1 eV) in 38 lines counted from another element's or from a metal's Fermi level. Our marks are 25% with nine right signs in ten for each of the first two groups, and 0.5 eV for the third. By those, the first misses. Without GeO₂'s values, whose miss led us to change Ge's PAW file, the first group was 0.29 eV (26.6%) off, and the first misses. 49 more measured values have no calculated one. A measured peak's assignment to a bonding is itself often inferred, and some were measured on another shell, as Ga's and Ge's 3d. Of the shifts in the first two groups, Si's 36 were 0.20 eV (10.8%) off; O's 12 were 0.50 eV (32.1%) off. As a test of the frozen core, HSE06's shifts between gas molecules were set against all-electron ΔSCF in PySCF: Si 2p was, on average over 5 shifts, 0.26 eV (12%) too large; O 1s was, on average over 15 shifts, 0.02 eV (1%) off. In r²SCAN, a cell of twice the area moved six shifts in three clean stacks by up to 0.04 eV (4% of a shift of 1 eV), and a 4 × 4 mesh of k-points by up to 0.01. A shift between two layers includes this model's interface dipole. Its error can only be judged from the band offsets, which have the functional's own error too. In our DFT code's HSE06 its barrier for holes from 4H-SiC into amorphous SiO₂, at its (0001) face, is 0.30 eV (11%) under the median of 4 laboratories' measurements, which span 1.1 eV. Over this study's defects the size checks average 0.02, 0.03 and 0.07 eV at charges 0, ±1 and ±2 (about 9, 3 and 6% of the initial-state changes), though far-reaching forms have none. At ±3 and ±4, where few have one, the correction for the defect's images averages 0.4 eV (25%). No higher charge has one, so those are the least sure. ", "conventions": "A shift is positive where the binding energy is higher, and counts from a layer's mean line in the clean stack: Si 2p from that of the 4H-SiC and O 1s from that of the amorphous SiO₂. A mean line is that of the layer's regular inner atoms, with their mean initial state and the mean screening of up to three of them. A shift's initial-state part is that of the core's Kohn–Sham level in the ground state, and its final-state part is the rest, which comes from how the hole is screened. Each binding energy is calculated as a difference from the same line in a gas, and put on an absolute scale by the measured Si 2p at 107.3 eV in SiH₄ (as given in Ozaki, arXiv:1607.05544, 2016) and O 1s at 539.9 eV in H₂O (as given in Huang, J. Chem. Theory Comput., 20, 7990, 2024). A shift uses no measured value. The valence edge of 4H-SiC is its bulk's, at the layer's middle in the clean stack, in each functional's own bands, and a crystal's includes spin–orbit coupling. Its distance from this cell's last filled level is our DFT code's, with r²SCAN's for PBEsol. A measurement from the Fermi level is higher by that level's height over the edge. An IAO charge is an atom's charge in our DFT code's intrinsic atomic orbitals, in HSE06, without the hole. Atoms keep their numbers in the clean stack. A depth counts from the plane that divides two layers, which an interface's own atoms can lie on either side of. Interface 1 is the Si face, (0001), of 4H-SiC under SiO₂. Interface 2 is the C face, (000-1), of 4H-SiC under SiO₂. Added atoms follow the last. A change is an atom's binding energy with the defect, less its own in the clean stack. Places in Å count from the defect's centre, with z across the layers. A size check is what a cell of twice the area, relaxed again, would add to a line's initial-state part, going by the potential at that atom in our DFT code's HSE06. The values don't include it.", "mean_lines_of_the_clean_stack": [{"line": "Si 2p", "layer": "4H-SiC", "inner_atoms": 60, "of_which_a_hole_counts_in_the_mean": 1, "shift_eV": "the zero", "Si 2p binding energy from the valence edge of 4H-SiC, eV": {"HSE06": 99.23, "r²SCAN": 99.6, "PBEsol": 99.8}, "standard_deviation_of_their_initial_state_shifts_in_PBEsol_eV": 0.11, "slope_of_the_layer's_initial_state_shifts_along_z_in_PBEsol_eV_per_nm": -0.14, "part of the line that is screening by the other layers, in the continuum model, eV": 0.04}, {"line": "Si 2p", "layer": "amorphous SiO₂", "inner_atoms": 13, "of_which_a_hole_counts_in_the_mean": 3, "shift_eV": {"HSE06": 2.88, "r²SCAN": 2.94, "PBEsol": 2.74}, "Si 2p binding energy from the valence edge of 4H-SiC, eV": {"HSE06": 102.11, "r²SCAN": 102.54, "PBEsol": 102.54}, "standard_deviation_of_their_initial_state_shifts_in_PBEsol_eV": 0.11, "slope_of_the_layer's_initial_state_shifts_along_z_in_PBEsol_eV_per_nm": 0.19, "part of the line that is screening by the other layers, in the continuum model, eV": -0.18}, {"line": "O 1s", "layer": "amorphous SiO₂", "inner_atoms": 29, "of_which_a_hole_counts_in_the_mean": 3, "shift_eV": "the zero", "O 1s binding energy from the valence edge of 4H-SiC, eV": {"HSE06": 531.07, "r²SCAN": 531.56, "PBEsol": 531.79}, "standard_deviation_of_their_initial_state_shifts_in_PBEsol_eV": 0.1, "slope_of_the_layer's_initial_state_shifts_along_z_in_PBEsol_eV_per_nm": 0.19, "part of the line that is screening by the other layers, in the continuum model, eV": -0.16}], "the_same_atoms_in_the_clean_stack": [{"atom": "Si196", "place": "1.3 Å into the amorphous SiO₂ from interface 2", "bonds_angstrom": {"O226": 1.63, "O280": 1.632, "O236": 1.661, "C8": 1.921}, "iao_charge": 1.63, "Si 2p shift, eV": {"HSE06": 2.06, "r²SCAN": 2.08, "PBEsol": 1.93}, "parts_of_PBEsol's_shift_eV": {"initial_state": 1.11, "final_state": 0.82}}, {"atom": "Si202", "place": "1.2 Å into the amorphous SiO₂ from interface 2", "bonds_angstrom": {"O226": 1.611, "O272": 1.625, "O245": 1.641, "C12": 1.864}, "iao_charge": 1.66, "Si 2p shift, eV": {"HSE06": 1.91, "r²SCAN": 1.94, "PBEsol": 1.79}, "parts_of_PBEsol's_shift_eV": {"initial_state": 0.9, "final_state": 0.89}}, {"atom": "O272", "place": "1.7 Å into the amorphous SiO₂ from interface 2", "bonds_angstrom": {"Si202": 1.625, "Si215": 1.636}, "bond_angles_degrees": [133], "iao_charge": -0.9, "O 1s shift, eV": {"HSE06": -0.44, "r²SCAN": -0.44, "PBEsol": -0.45}, "parts_of_PBEsol's_shift_eV": {"initial_state": 0.17, "final_state": -0.62}}], "with_the_defect": [{"charge": "0", "net_spin_moment_mu_B": 0, "Fermi levels at which our DFT code's HSE06 has it lowest of the charges that stayed at the defect, in eV over the valence edge of 4H-SiC where that layer comes nearest, in a gap of 3.13 eV": [0.0, 3.13], "place": "1.7 Å into the amorphous SiO₂ from interface 2", "new_bonds_angstrom": {"Si196–Si202": 2.5}, "atoms_with_a_hole": [{"atom": "Si196", "which": "1.4 Å from the defect's centre", "place": "1.3 Å into the amorphous SiO₂ from interface 2", "bonds_angstrom": {"O280": 1.64, "O236": 1.673, "C8": 1.937, "Si202": 2.497}, "iao_charge": 1.21, "Si 2p shift, eV": {"HSE06": 1.37, "r²SCAN": 1.34, "PBEsol": 1.27}, "parts_of_PBEsol's_shift_eV": {"initial_state": 0.92, "final_state": 0.35}, "change_eV": {"HSE06": -0.69, "r²SCAN": -0.74, "PBEsol": -0.66}, "parts_of_PBEsol's_change_eV": {"initial_state": -0.19, "final_state": -0.47}, "size_check_eV": 0.04}, {"atom": "Si202", "which": "1.4 Å from the defect's centre", "place": "1.2 Å into the amorphous SiO₂ from interface 2", "bonds_angstrom": {"O245": 1.657, "O272": 1.658, "C12": 1.888, "Si196": 2.497}, "iao_charge": 1.18, "Si 2p shift, eV": {"HSE06": 1.3, "r²SCAN": 1.28, "PBEsol": 1.21}, "parts_of_PBEsol's_shift_eV": {"initial_state": 0.84, "final_state": 0.37}, "change_eV": {"HSE06": -0.6, "r²SCAN": -0.66, "PBEsol": -0.59}, "parts_of_PBEsol's_change_eV": {"initial_state": -0.05, "final_state": -0.54}, "size_check_eV": 0.03}, {"atom": "O272", "which": "2.6 Å from the defect's centre", "place": "1.7 Å into the amorphous SiO₂ from interface 2", "bonds_angstrom": {"Si215": 1.644, "Si202": 1.658}, "bond_angles_degrees": [135], "iao_charge": -0.89, "O 1s shift, eV": {"HSE06": -0.76, "r²SCAN": -0.76, "PBEsol": -0.77}, "parts_of_PBEsol's_shift_eV": {"initial_state": 0.05, "final_state": -0.82}, "change_eV": {"HSE06": -0.32, "r²SCAN": -0.33, "PBEsol": -0.32}, "parts_of_PBEsol's_change_eV": {"initial_state": -0.12, "final_state": -0.2}, "size_check_eV": 0.02}], "near_atoms_angstrom": {"Si202": [1.25, 0.41, 0.51], "Si196": [-0.61, -1.24, 0.4], "O236": [-1.77, -1.28, -0.81], "O245": [2.4, -0.55, -0.2], "O272": [1.84, 1.88, 0.01], "O280": [0.15, -2.66, 0.09], "O240": [-0.03, -0.84, -2.61], "C12": [1.22, 0.65, 2.38], "O255": [-2.23, 1.43, 1.08], "C8": [-0.97, -1.46, 2.29], "Si212": [-1.38, -1.7, -2.36], "Si26": [0.75, -1.04, 3.03], "H186": [2.06, -2.25, 1.37], "C11": [-1.86, 1.44, 2.5], "Si27": [-0.09, 1.91, 2.97], "O234": [1.72, 1.14, -2.99], "Si192": [0.9, -0.09, -3.68]}, "PBEsol's initial-state changes of the near atoms' lines, with no hole, eV": {"Si202 2p": -0.05, "Si196 2p": -0.19, "O236 1s": 0.04, "O245 1s": 0.01, "O272 1s": -0.12, "O280 1s": -0.08, "O240 1s": 0.09, "C12 1s": -0.06, "O255 1s": 0.16, "C8 1s": -0.07, "Si212 2p": 0.06, "Si26 2p": -0.13, "C11 1s": 0.02, "Si27 2p": 0.0, "O234 1s": 0.01, "Si192 2p": 0.04}}], "agreement_of_the_functionals_on_the_changes": {"margin": 0.1, "all methods": {"on_each_atom's_sign": {"agree": 3, "disagree": 0}, "on_each_pair's_order": {"agree": 2, "disagree": 0, "too_close_to_tell": 1}}, "r²SCAN against HSE06": {"on_each_atom's_sign": {"agree": 3, "disagree": 0}, "on_each_pair's_order": {"agree": 2, "disagree": 0, "too_close_to_tell": 1}, "mean_difference": -0.04, "mean_absolute_difference_as_percent_of_the_mean_size": 7.5, "mean_absolute_difference_in_changes_between_atoms_as_percent_of_their_mean_size": 13.5}, "PBEsol against HSE06": {"on_each_atom's_sign": {"agree": 3, "disagree": 0}, "on_each_pair's_order": {"agree": 2, "disagree": 0, "too_close_to_tell": 1}, "mean_difference": 0.0133, "mean_absolute_difference_as_percent_of_the_mean_size": 2.5, "mean_absolute_difference_in_changes_between_atoms_as_percent_of_their_mean_size": 8.1}}, "median minutes for one hole on 32 CPUs, with each functional starting from the last one's orbitals": {"PBEsol": 3.0, "r²SCAN": 3.2, "HSE06": 17.8}, "run_times": ["single points of the ground state in VASP, in PBEsol, then r²SCAN, then HSE06, 2 runs (279 to 280 atoms): 1,638 to 1,972 s each on 32 vCPUs (AMD EPYC, Intel Xeon).", "single points with a core hole in VASP, in PBEsol, then r²SCAN, then HSE06, 13 runs (279 to 280 atoms): 1,056 to 1,922 s each on 32 vCPUs (AMD EPYC, Intel Xeon)."]}